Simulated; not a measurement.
{"film": "amorphous In–Ga–Zn oxide (In:Ga:Zn = 4:2:3)", "defect": "one added H", "method": "Plane-wave PAW DFT in VASP 6.6.1, with the potentials In_d, Ga_d_GW, Zn, O and H, at 450 eV, in a periodic amorphous cell of about 72 metal atoms, made self-consistent at the one k-point (¼, ¼, ¼). Each run begins with a rough one in PBEsol, which in a charged cell gives a BRMIX warning, as it starts from neutral atoms. Every run is a single point at a structure that r²SCAN relaxed in our DFT code, in a cell that a learned potential had quenched. A defect's structure is a minimum from a search about one site. It needn't be the lowest there, nor its charge the stable one. The cell has one defect for about 100 O, and a uniform background cancels any charge. Its O are matched to the perfect film's by the least movement, which also names any vacant site, and a distance from the defect is from the nearest of that site and its H. r²SCAN and LAK are meta-GGAs, and HSE06 is a screened hybrid. A quadrupole coupling, as NMR sees it, is C_Q = eQV_zz/h, where V_zz is the largest principal value in size of the electric field gradient at the nucleus, with the atoms at rest and no spin. η is that tensor's asymmetry, from 0 to 1, and near 1 the sign of C_Q means little. Q is 2.85783 for ²H, −25.58 for ¹⁷O, 772 for ¹¹⁵In, 107 for ⁷¹Ga and 122 for ⁶⁷Zn, in mb (Pyykkö, Mol. Phys. 116, 1328, 2018), the last good to 8%. The cores are frozen, so their polarisation is left out. The atoms described are any H, any hydroxyl's O, the nearest metal to any H on metal and, where electrons are trapped, the nearby metal or pair of metals whose spheres gain most s electrons in r²SCAN. Beside an H, those must also match the metals that hold the electrons in our DFT code. If that leaves no O or no metal, the most changed one is added, which is that within 4 Å whose 1s level the defect moves most, up or down. In, Ga and Zn count as bonded to O within 2.65, 2.35 and 2.5 Å, and to H within 2.45, 2.2 and 2.25, and H to O within 1.3.", "film's_making": "The film is modelled by 6 cubic, periodic and stoichiometric cells of 168 atoms, with no surface and no hydrogen of their own. A learned potential cooled each from a melt, at 10 K/ps from 1,900 to 700 K, at no pressure. 2 more of this film's cells were dropped for beginning to crystallise. r²SCAN relaxed the cells to zero pressure, though a cube keeps a shear stress of about 1 GPa, and aged them: it put a vacancy (neutral, and +2) or a proton at each O, or a hydride beside each metal atom, relaxed, undid that and relaxed again, and kept any form that was over 0.04 eV lower with no O–O or metal–metal bond. A wider search can still find lower ones. A sputtered or ALD film isn't made so, and its structure may differ.", "known_errors": "Against PySCF's r²SCAN with all electrons in 11 small molecules, the gradients at In, Ga and Zn were on average 10 to 12% too small with the usual potentials, and 2 to 4% with semicore ones, which free the next s and p shells. With either they were about 4% too small at O, and 3% too large at H. In four cells of amorphous InGaZnO₄, semicore potentials raised In's by 10%, Ga's by 9% and Zn's by 4%. No value here is corrected for that. In five defects' cells with the usual potentials, a cutoff of 600 eV or four k-points moved an element's in r²SCAN by under 1% on average. No larger cell was tried, and no second code has repeated a film.", "lab_check": "Against seven measured couplings of Zn, Ga and O in crystalline oxides and hydroxides, r²SCAN's median miss was 20%, which misses our bar of 15%, LAK's 20% and HSE06's 18%. r²SCAN's were 20 to 26% too small at three Ga, 43% at the one Zn, and up to 17% too large at three O. With semicore potentials, which we tried afterwards, its median miss was 18%. We found none at In or H, or in a film.", "series": "Quadrupole couplings: added H atoms in amorphous In–Ga–Zn oxide (In:Ga:Zn = 4:2:3)", "cell": {"name": "cell 5, site 151", "atoms_with_no_defect": "In32 Ga16 Zn24 O96", "side_Å": 12.91, "film's_density_g/cm³": 6.04}, "charge": "−1", "hydrogen_is": "H on metal", "atoms_within_4_Å_of_the_defect_or_described_below,_by_their_numbers_in_this_cell,_xyz_in_Å": "H 168: 0.00 0.00 0.00; In 30: 1.01 -1.58 0.04; In 22: -1.22 1.50 -0.03; O 104: 0.78 -0.62 -2.13; O 135: 0.34 -1.20 2.19; O 102: -2.37 0.07 1.15; O 113: -0.28 2.01 1.71; Ga 43: 2.00 0.81 -1.85; Ga 33: -1.03 -0.62 -2.59; O 75: -2.02 -1.54 -1.32; O 109: 2.45 1.52 -0.25; O 146: -1.53 1.14 -2.22; In 20: 0.97 0.68 2.97; Zn 60: 1.38 2.81 0.77; O 151: 2.90 -1.22 0.69; In 9: -1.64 -1.75 2.16; O 79: 0.13 3.11 -0.88; O 85: -0.29 -3.29 0.22; Ga 40: -1.39 -3.30 -1.33; In 0: -3.71 -0.97 -0.14; Zn 48: 3.69 0.56 0.90; O 159: 2.26 -2.81 -1.51; O 133: -3.06 2.48 -0.44", "about_this_form": ["This form came from a search for H on metal, which usually isn't the lowest at this charge: in r²SCAN a hydroxyl beside a metal–metal bond is often lower."], "nuclei": [{"nucleus": "²H of atom 168", "is": "an H on metal", "neighbours_(and_how_many_O_each_metal_has)": "In at 1.87 Å (5 O), In at 1.93 Å (5 O); nearest O at 2.35 and 2.52 Å", "C_Q_MHz": {"r²SCAN": 0.072, "LAK": 0.074, "HSE06": 0.074}, "η": {"r²SCAN": 0.06, "LAK": 0.06, "HSE06": 0.04}}, {"nucleus": "¹⁷O of atom 104", "is": "the most changed O within 4 Å", "neighbours_(and_how_many_O_each_metal_has)": "Ga at 1.87 Å (4 O), Ga at 1.90 Å (4 O), Zn at 2.10 Å (4 O), In at 2.38 Å (5 O)", "from_the_defect_Å": 2.35, "in_the_perfect_film": "Ga at 1.92 Å (4 O), Ga at 1.94 Å (4 O), In at 2.17 Å (5 O)", "moved_from_there_Å": 0.95, "in_the_perfect_film_in_r²SCAN": {"C_Q_MHz": 3.94, "η": 0.34}, "C_Q_MHz": {"r²SCAN": -4.13, "LAK": -3.98, "HSE06": -4.25}, "η": {"r²SCAN": 0.69, "LAK": 0.68, "HSE06": 0.69}}, {"nucleus": "¹¹⁵In of atom 30", "is": "the nearest metal to an H on metal", "neighbours": "O at 2.03, 2.16, 2.28, 2.34 and 2.38 Å; H at 1.87 Å; nearest metal In at 3.17 Å", "from_the_defect_Å": 1.87, "in_the_perfect_film": "O at 2.02, 2.14, 2.17, 2.18 and 2.23 Å; nearest metal In at 3.10 Å", "moved_from_there_Å": 0.26, "in_the_perfect_film_in_r²SCAN": {"C_Q_MHz": -239, "η": 0.82}, "C_Q_MHz": {"r²SCAN": -194, "LAK": -192, "HSE06": -207}, "η": {"r²SCAN": 0.91, "LAK": 0.93, "HSE06": 0.88}}], "other_atoms_within_4_Å": {"columns": "the atom (and its neighbours), its distance from the defect in Å, C_Q in MHz in the perfect film in r²SCAN, the same here in r²SCAN, LAK and HSE06, and η here in r²SCAN", "rows": ["In 22 (5 O and 1 H, was 5 O) 1.93 302 -172 -171 -183 0.08", "O 135 (In4) 2.52 2.06 -1.86 -1.76 -1.98 0.33", "O 102 (In3Zn) 2.63 -1.98 -1.69 -1.62 -1.72 0.41", "O 113 (In2Zn2) 2.66 2.49 2.59 2.42 2.72 0.18", "Ga 43 (4 O) 2.84 -19.5 -17.6 -17.7 -18.5 0.62", "Ga 33 (4 O) 2.86 -23.4 -16.3 -16.4 -16.9 0.62", "O 75 (InGa2) 2.86 5.34 5.38 5.02 5.59 0.18", "O 109 (GaZn2) 2.89 4.57 4.93 -4.73 -5.06 1.00", "O 146 (In3Ga) 2.92 0.87 1.08 1.04 -1.14 0.98", "In 20 (5 O) 3.20 186 200 197 212 0.77", "Zn 60 (5 O) 3.22 -9.6 14.6 14.7 14.7 0.28", "O 151 (In2Zn) 3.22 3.74 3.61 3.27 3.79 0.60", "In 9 (5 O) 3.22 -219 -232 -232 -242 0.46", "O 79 (In3Zn) 3.24 3.71 4.22 3.88 4.50 0.51", "O 85 (InGa2) 3.31 3.82 4.24 4.01 4.42 0.42", "Ga 40 (4 O) 3.82 -13.4 -12.5 -12.7 -13.3 0.49", "In 0 (6 O) 3.83 -114 -101 -99 -106 0.14", "Zn 48 (4 O) 3.84 20.8 22.2 22.5 22.9 0.89", "O 159 (In2Zn2) 3.91 -1.52 -1.01 -0.93 -1.04 0.81", "O 133 (In2Ga) 3.96 4.70 4.91 4.55 5.18 0.15"]}, "run_times": ["r²SCAN ground state, with core levels and field gradients, in VASP, 2 runs (168 to 169 atoms): 612 to 657 s each on 16 vCPUs (AMD EPYC).", "LAK ground state, with core levels and field gradients, in VASP (169 atoms): 926 s on 16 vCPUs (AMD EPYC).", "HSE06 ground state, with core levels and field gradients, in VASP (169 atoms): 4,051 s on 16 vCPUs (AMD EPYC)."]}